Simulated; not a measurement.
{"series": "Core levels after adsorption of NHx on bare Pt(111)", "what_changes": "the number of H", "about": "These values are gathered from the members' own records, and the series may have further members that aren't given here. A pair of members is compared in the methods that have both. The methods disagree on it if two put it in opposite orders, each by more than any stated margin, and it's otherwise too close to tell if one is within that margin. Signs are counted likewise. A percentage is null where the mean size is within the margin. Agreement between methods doesn't show that they're right.", "quantities": [{"quantity": "N 1s binding energy from the Fermi level, in eV", "methods_and_checks": ["Plane-wave PAW DFT in VASP 6.6.1, as the difference of total energies with and without a core hole, corrected on a surface for the hole's periodic images. Each functional takes the same structure, which r²SCAN+rVV10 in our DFT code relaxed, mostly from a learned potential's proposal. Each element's binding energies are tied to one measured line, so the functionals' agreement on their size shows little, and it's their changes between members that test them. The runs have a frozen core, and on our test molecules r²SCAN's 2p shifts of Al, Si, P and S were on average 6 to 7% larger than all-electron PySCF's, by up to 0.6 eV, and some metals' were off by as large a share or more. A small shift whose initial- and final-state parts nearly cancel can be off by a larger one. A member with unlike atoms of an element gives the sort that its note names. Unless the quantity names an element, that atom can be of another element from one member to the next, as the one that binds comes first. Outside metals each face has its own zero, its vacuum level, so a change of binding energy between faces includes that of their potentials, and spectra wouldn't show it as it stands. Members can differ in their site and coverage, and their own records have the known errors."], "members": [{"member": "N", "note": "1s of N, bonded to 3 Pt of the surface", "r²SCAN": 397.41, "RPBE": 397.52, "PBEsol": 397.74}, {"member": "NH3", "note": "1s of N in NH3, bonded to 3 H, and to Pt of the surface", "r²SCAN": 400.09, "RPBE": 400.1, "PBEsol": 400.02}], "agreement": {"margin": 0.1, "all methods": {"on_each_member's_sign": {"agree": 2, "disagree": 0}, "on_each_pair's_order": {"agree": 1, "disagree": 0}}, "RPBE against r²SCAN": {"on_each_member's_sign": {"agree": 2, "disagree": 0}, "on_each_pair's_order": {"agree": 1, "disagree": 0}, "mean_difference": 0.06, "mean_absolute_difference_as_percent_of_the_mean_size": 0.0, "mean_absolute_difference_in_changes_between_members_as_percent_of_their_mean_size": 3.7}, "PBEsol against r²SCAN": {"on_each_member's_sign": {"agree": 2, "disagree": 0}, "on_each_pair's_order": {"agree": 1, "disagree": 0}, "mean_difference": 0.13, "mean_absolute_difference_as_percent_of_the_mean_size": 0.1, "mean_absolute_difference_in_changes_between_members_as_percent_of_their_mean_size": 14.9}}}, {"quantity": "shift from the substrate's own line, of a surface atom that the species has changed, in eV", "methods_and_checks": ["Plane-wave PAW DFT in VASP 6.6.1, as the difference of total energies with and without a core hole, corrected on a surface for the hole's periodic images. Each functional takes the same structure, which r²SCAN+rVV10 in our DFT code relaxed, mostly from a learned potential's proposal. Each element's binding energies are tied to one measured line, so the functionals' agreement on their size shows little, and it's their changes between members that test them. The runs have a frozen core, and on our test molecules r²SCAN's 2p shifts of Al, Si, P and S were on average 6 to 7% larger than all-electron PySCF's, by up to 0.6 eV, and some metals' were off by as large a share or more. A small shift whose initial- and final-state parts nearly cancel can be off by a larger one. A member with unlike atoms of an element gives the sort that its note names. Unless the quantity names an element, that atom can be of another element from one member to the next, as the one that binds comes first. Outside metals each face has its own zero, its vacuum level, so a change of binding energy between faces includes that of their potentials, and spectra wouldn't show it as it stands. Members can differ in their site and coverage, and their own records have the known errors."], "members": [{"member": "N", "note": "4f7/2 of surface Pt bonded to 9 Pt, and to N of the species", "r²SCAN": 0.47, "RPBE": 0.4, "PBEsol": 0.38}, {"member": "NH3", "note": "4f7/2 of surface Pt bonded to 9 Pt, and to N of the species", "r²SCAN": 0.37, "RPBE": 0.3, "PBEsol": 0.3}], "agreement": {"margin": 0.1, "all methods": {"on_each_member's_sign": {"agree": 2, "disagree": 0}, "on_each_pair's_order": {"agree": 0, "disagree": 0, "too_close_to_tell": 1}}, "RPBE against r²SCAN": {"on_each_member's_sign": {"agree": 2, "disagree": 0}, "on_each_pair's_order": {"agree": 0, "disagree": 0, "too_close_to_tell": 1}, "mean_difference": -0.07, "mean_absolute_difference_as_percent_of_the_mean_size": 16.7, "mean_absolute_difference_in_changes_between_members_as_percent_of_their_mean_size": null}, "PBEsol against r²SCAN": {"on_each_member's_sign": {"agree": 2, "disagree": 0}, "on_each_pair's_order": {"agree": 0, "disagree": 0, "too_close_to_tell": 1}, "mean_difference": -0.08, "mean_absolute_difference_as_percent_of_the_mean_size": 19.0, "mean_absolute_difference_in_changes_between_members_as_percent_of_their_mean_size": null}}}]}